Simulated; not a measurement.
{"formula": "C9H14CdKN3O10", "space_group": "P-1", "property": "band gap under pressure", "method": {"name": "r²SCAN+rVV10, from cells of slightly less and more volume with the shape and atoms relaxed, at 0 K", "program": "dft", "known_error": "In our tests of r²SCAN on nine mostly stiff crystals without moments, the gap's dE/d ln V was on average 1.0 eV from the measured one and its dE/dP 7 meV per GPa, though a soft crystal's error per GPa can be many times that."}, "notes": ["The remaining notes are on the crystal's structure and ground state.", "The gap in r²SCAN+rVV10 is typically 20 to 30% too narrow, by our tests."], "caution": "Some of these results are doubtful; see the notes after them.", "values": {"gap_slope_with_pressure_meV_per_GPa": -2.5, "gap_slope_with_log_volume_eV": 0.05, "least_direct_gap_slope_with_log_volume_eV": 0.19, "hydrostatic_bulk_modulus_GPa": 19.9}, "structure": {"cell": {"a": 8.34, "b": 9.386, "c": 9.819, "alpha": 95.63, "beta": 91, "gamma": 110.44}, "sites": [["K", "2i", 0.0447, 0.2932, 0.1628], ["Cd", "2i", 0.493, 0.6716, 0.7404], ["C", "2i", -0.0097, 0.8135, 0.4094], ["C", "2i", 0.0006, 0.6626, 0.3458], ["C", "2i", 0.176, 0.455, 0.6913], ["C", "2i", 0.2265, 0.942, 0.5779], ["C", "2i", 0.2328, 0.0394, 0.3566], ["C", "2i", 0.344, 0.1792, 0.8431], ["C", "2i", 0.4072, 0.2271, 0.9911], ["C", "2i", 0.4394, 0.0922, 0.7592], ["C", "2i", 0.4609, 0.1653, 0.5229], ["O", "2i", 0.1567, 0.8504, 0.6574], ["O", "2i", 0.1582, 0.0343, 0.2451], ["O", "2i", 0.1954, 0.5665, 0.7799], ["O", "2i", 0.2004, 0.8436, 0.0298], ["O", "2i", 0.2534, 0.5764, 0.1094], ["O", "2i", 0.3037, 0.4389, 0.6308], ["O", "2i", 0.3032, 0.429, 0.3549], ["O", "2i", 0.3689, 0.3346, 0.0544], ["O", "2i", 0.4001, 0.7335, 0.4428], ["O", "2i", 0.5093, 0.8396, 0.9491], ["N", "2i", 0.1577, 0.9323, 0.4467], ["N", "2i", 0.3756, 0.064, 0.6149], ["N", "2i", 0.387, 0.147, 0.3954], ["H", "2i", 0.0741, 0.1409, 0.6627], ["H", "2i", 0.0798, 0.2042, 0.4977], ["H", "2i", 0.0754, 0.6768, 0.2549], ["H", "2i", 0.0658, 0.6168, 0.4186], ["H", "2i", 0.229, 0.6545, 0.0637], ["H", "2i", 0.1932, 0.9171, 0.1046], ["H", "2i", 0.3049, 0.524, 1.0438], ["H", "2i", 0.2081, 0.1076, 0.8436], ["H", "2i", 0.3205, 0.8774, 0.0073], ["H", "2i", 0.3063, 0.4261, 0.4548], ["H", "2i", 0.3348, 0.5377, 0.3457], ["H", "2i", 0.3508, 0.2818, 0.7963], ["H", "2i", 0.4228, -0.0172, 0.7961], ["H", "2i", 0.425, 0.8392, 0.2387]], "relaxed_in": "r²SCAN+rVV10", "starting_structure": "a measured one from the Crystallography Open Database"}, "ground_state": {"method": "r²SCAN+rVV10", "program": "dft", "energy_above_hull_meV_per_atom": 97, "band_gap_eV": 5.04, "magnetic_order": "none"}, "notes_on_the_results": {"notes": ["With 2% less and more volume (steps of 0.02 in ln V), and the shape and atoms relaxed, the pressure changes by +0.41 and −0.38 GPa, which is a bulk modulus of 19.9 GPa. Each 1% of volume changes a by 0.62%, b by 0.40% and c by 0.26%, and the angles too.", "The r²SCAN+rVV10 gap changes by −1 meV when squeezed and by +1 meV when stretched, so dE/d ln V is 0.05 eV and dE/dP is −2.5 meV per GPa.", "The least direct gap changes by −4 meV when squeezed and by +3 meV when stretched, so its dE/d ln V is 0.19 eV and its dE/dP is −9.5 meV per GPa.", "A slope of under 1 eV in the volume is within the method's error, so even its sign is unsure.", "The remaining notes are on the crystal's structure and ground state.", "The crystal's relaxation moved far from the starting structure.", "Its volume ends 6% smaller than in the measured structure from which it began."]}, "run_times": {"this_property": ["r²SCAN+rVV10 relaxation in a fixed cell, 11 runs (76 atoms, 60 k-points): from 86 s to 5.5 min (both of those: 9 steps) on 16 vCPUs, summing to 35 min.", "r²SCAN+rVV10 single point with band energies, 3 runs (76 atoms, 18 k-points, bands at 68 k-points): 41 to 81 s each on 16 vCPUs, summing to 3.1 min.", "Together these used 10 vCPU-hours."]}}